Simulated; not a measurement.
{"formula": "B4C", "space_group": "R-3m", "property": "the electronic and static permittivities, Born charges and optical vibrations at Γ", "method": {"name": "the dielectric response, starting from the crystal as relaxed in r²SCAN", "program": "our DFT code", "run_in": "r²SCAN", "as_run": ["Our DFT code calculated the response to a field and the vibrations at Γ by perturbation theory in r²SCAN, for the relaxed crystal."], "by_quantity": ["birefringence: r²SCAN, of the electrons alone, at long wavelengths; in size", "refractive index: r²SCAN, of the electrons alone, at long wavelengths"], "in_general": "Perturbation theory gives the electronic permittivity and, except in most magnets, the Born charges. Where it can't take the ground state's functional, another stands in. Harmonic vibrations give the ions' part. Against measurements, r²SCAN's electronic permittivity was typically 5% off (HSE06's 2%), at worst 31% high or 66% low, and the top frequency 3%. Across 120 crystals, r²SCAN's static permittivity was typically 4% off below 20, and 21% above. Our DFT code gives the electrons' response and force constants. A repeat uses VASP. Our own scripts take slopes where runs give only forces or Berry phases, impose symmetry and sum rules, find the modes, and apply Gonze and Lee's formulas.", "caveats": ["This is the ideal B₁₂(CCC) structure that was first published. Real boron carbide has mostly B₁₁C icosahedra and C–B–C chains, and a model of that is calculated apart."]}, "notes": ["Our DFT code calculated the response to a field and the vibrations at Γ by perturbation theory in r²SCAN, for the relaxed crystal."], "structure": {"cell": {"a": 5.632, "c": 12.076}, "sites": [["B", "18h", 0.1079, 0.8921, 0.3861], ["B", "18h", 0.166, 0.834, 0.1404], ["C", "3a", 0, 0, 0], ["C", "6c", 0, 0, 0.1098]], "relaxed_in": "r²SCAN", "starting_structure": "a calculated one from the Materials Project"}, "values": {"electronic_permittivity": 7.84, "static_permittivity": 8.7, "refractive_index": 2.8, "birefringence": 0.282, "lowest_optical_vibration_at_Γ_in_cm⁻¹": 439, "highest_vibration_at_Γ_without_the_longitudinal_shift_in_cm⁻¹": 1726, "highest_vibration_at_Γ_with_the_longitudinal_shift_in_cm⁻¹": 1783}, "notes_on_the_results": {"notes": ["Electronic permittivity ε∞, with the ions held: 7.30 in the plane of a and b and 8.91 along c, with a mean of 7.84. Well below the gap and above the vibrations, the mean gives a refractive index of 2.800, and the birefringence is 0.282, with the higher index for a field along c.", "Born charges in e, as means over directions: B1 −0.07 (principal values −0.28, −0.20 and +0.26), B2 +0.29 (principal values −0.35, −0.09 and +1.31), C1 +2.89 (principal values +1.20, +1.20 and +6.25), C2 −2.10 (principal values −2.76, −1.77 and −1.77).", "Static permittivity, with the ions free and the cell held: 7.89 in the plane of a and b and 10.4 along c, with a mean of 8.74. Of the 0.90 that the ions add to the mean, 0.23 comes from the vibration at 853 cm⁻¹ (kinetic energy 96% B), 0.19 from that at 1726 cm⁻¹ (98% C) and 0.18 from that at 993 cm⁻¹ (88% B and 12% C). The polar vibrations' mean frequency, weighted by what each adds and taken over inverse squares, is 816 cm⁻¹.", "Optical vibrations at Γ, without the longitudinal shift, run from 439 to 1726 cm⁻¹, and number 42. The lowest one's kinetic energy is 71% C and 29% B, and the highest one's 98% C. With the field that a long polar wave brings, the highest frequency in any direction is 1783 cm⁻¹."]}, "run_times": {"this_calculation": ["Our DFT code, r²SCAN DFPT Γ-point phonons, permittivity and Born charges with their ground state (15 atoms, 175 k-points, 288-point k-mesh for the field's response in a reduced basis): 4.9 min on 16 vCPUs (Intel Xeon)."]}}